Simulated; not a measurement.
{"formula": "MgMnO2", "space_group": "R-3m", "property": "electric field gradients and quadrupole couplings", "method": {"name": "r²SCAN+U (U = 1.7 eV on Mn)", "program": "dft", "known_error": "In our tests on 74 crystals, none a known magnet or with a U, 83 quadrupole couplings lay typically 10% from the measured ones, but small ones can be far off, and in four salts with nearly degenerate d orbitals Fe's Mössbauer splittings were mostly 1.6 to 3 times too large."}, "notes": ["The gradients are for atoms at rest. Vzz is the tensor's principal value of largest size. A coupling is the size of eQVzz/h, for the isotope's tabulated quadrupole moment Q (Stone, IAEA, INDC(NDS)-0833, 2021).", "The gradients are those of the magnetic state, whose order, uneven filling of the orbitals or slight distortion can give a site a gradient or an asymmetry that the structure's symmetry forbids. Where it makes a site's atoms differ, the largest is given. An NQR line leaves out the hyperfine field of that order, which would split it.", "The remaining notes are on the crystal's structure and ground state.", "In our tests on oxides of divalent Mn or Ni, the gap in r²SCAN with a U was mostly too narrow, by up to 1.8 eV.", "r²SCAN+U can choose the wrong magnetic order, or give one to a crystal that really has none."], "caution": "The crystal's structure or ground state is in some doubt; see the notes after the results.", "values": {"sites": {"Mg": {"Vzz_1e21_V_per_m2": 0.29, "asymmetry": 0.1, "isotope": "25Mg", "quadrupole_coupling_size_MHz": 1.4, "highest_NQR_line_MHz": 0.418}, "Mn": {"Vzz_1e21_V_per_m2": -1.24, "asymmetry": 0.14, "Vzz_axis": "along c", "isotope": "55Mn", "quadrupole_coupling_size_MHz": 9.91, "highest_NQR_line_MHz": 2.96}, "O": {"Vzz_1e21_V_per_m2": 0.34, "asymmetry": 0.27, "isotope": "17O", "quadrupole_coupling_size_MHz": 0.209, "highest_NQR_line_MHz": 0.062}}}, "structure": {"cell": {"a": 3.049, "c": 15.12}, "sites": [["Mg", "3a", 0, 0, 0], ["Mn", "3b", 0, 0, 0.5], ["O", "6c", 0, 0, 0.2553]], "relaxed_in": "r²SCAN+U (U = 1.7 eV on Mn)", "starting_structure": "a calculated one from the Alexandria database"}, "ground_state": {"method": "r²SCAN+U", "program": "dft", "energy_above_hull_meV_per_atom": 18, "magnetic_order": "antiferromagnetic"}, "notes_on_the_results": {"notes": ["By Löwdin's projections, Mn's d orbitals hold 5.29 electrons, and dxy + dx²−y² − (dxz + dyz)/2 − dz² is −0.01, with z along the axis of Vzz. These counts move charge from anions to cations, so they compare only between sites with like neighbours, and to about 0.03 electron. A positive imbalance makes Vzz more positive, but uneven p orbitals, which aren't counted, often outweigh it.", "The remaining notes are on the crystal's structure and ground state.", "A non-collinear magnetic order, of which none was calculated, is likely to be lower.", "In its magnetic order, a distortion shifts atoms by up to 0.03 Å, which is averaged out in the structure that is given."]}, "run_times": {"this_property": ["r²SCAN+U single point with electric field gradients (16 atoms, 216 k-points, spin-polarised): 22 s on 16 vCPUs (AMD EPYC).", "r²SCAN+U single point (16 atoms, 216 k-points, spin-polarised): 28 s on 16 vCPUs (AMD EPYC).", "Together these used 13 vCPU-minutes."]}}